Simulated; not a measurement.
{"formula": "Sc2AgAl", "space_group": "Fm-3m", "property": "relaxed structure and formation energy", "method": {"name": "r²SCAN", "program": "dft", "known_error": "On alloys and other crystals with few anions or none in our tests, it missed measured formation enthalpies by 0.05 eV per atom and volumes by 1.5% on average. Its competing phases and elements may have used any of our builds. Put on one zero, their energies agreed within 0.13 meV per atom in nine of ten, but about one magnetic run in fifty ended in another state."}, "notes": ["A learned potential took the relaxation's first steps, and DFT finished it. No distortion of lower symmetry was looked for, except any that an order of spins or orbitals brings, so the crystal may be unstable against one.", "The hull is built from a list of measured and predicted phases of these elements, in the same method. Most of those were relaxed by a learned potential and then loosely by DFT, which in a few left the potential's cell as it was.", "In our tests the cohesive energies of 22 transition metals missed by 0.4 eV per atom on average, and a compound carries its elements' errors in proportion.", "The states at the Fermi level are averaged over about 0.1 eV.", "The formation energy is relative to hcp Sc (ferromagnetic in r²SCAN, unlike the real metal; the moments lower that metal by about 40 meV per Sc atom), fcc Ag and fcc Al.", "The relaxed crystal is itself among the listed phases, one from the Materials Project."], "caution": "Some of these results are doubtful; see the notes after them.", "values": {"formation_energy_eV_per_atom": -0.369, "energy_above_hull_meV_per_atom": 7, "cohesive_energy_eV_per_atom": 4.0, "band_gap_eV": 0.0, "states_at_fermi_level_per_eV_per_atom": 0.58, "unenhanced_sommerfeld_coefficient_mJ_per_K2_per_mol_of_atoms": 1.38, "density_g_per_cm3": 4.67, "volume_Å3_per_atom": 19.96, "magnetic_order": "none", "dimensions_of_bonding": 3, "is_polar": false, "nearest_neighbours_Å": {"Sc–Ag": 2.96, "Sc–Al": 2.96}, "neighbours": {"Sc": "4 Ag at 2.96 Å, 4 Al at 2.96 Å and 6 Sc at 3.42 Å", "Ag": "8 Sc at 2.96 Å and 6 Al at 3.42 Å", "Al": "8 Sc at 2.96 Å and 6 Ag at 3.42 Å"}, "lowest_mixture_of_other_formulas": [{"formula": "Sc3Ag2Al", "space_group": "Cmmm", "share_of_atoms": 0.75, "formation_energy_eV_per_atom": -0.342, "structure_is_by_analogy": true}, {"formula": "ScAl", "space_group": "Pbam", "share_of_atoms": 0.25, "formation_energy_eV_per_atom": -0.479, "structure_is_from": "OQMD"}], "energy_above_that_mixture_meV_per_atom": 7}, "structure": {"cell": {"a": 6.835}, "sites": [["Sc", "8c", 0.25, 0.25, 0.25], ["Ag", "4a", 0, 0, 0], ["Al", "4b", 0.5, 0.5, 0.5]], "relaxed_in": "r²SCAN", "before_relaxation": {"source": "a calculated one from the Alexandria database", "space_group": "Fm-3m", "cell": {"a": 6.859}, "sites": [["Sc", "8c", 0.25, 0.25, 0.25], ["Ag", "4a", 0, 0, 0], ["Al", "4b", 0.5, 0.5, 0.5]]}}, "notes_on_the_results": {"notes": ["Another structure of this formula, one from Alexandria in space group P4/mmm, lies 5 meV per atom below the crystal, which counts as a tie, and has nearly the same volume.", "No lower state came from starting with parallel or opposed spins."]}, "run_times": {"relaxation_and_ground_state": ["The learned potential PET-MAD, first guess at the structure, which DFT may not use (4 atoms): 8 s on 4 vCPUs (Intel Xeon).", "r²SCAN single point, 11 runs: from 4 s (4 atoms, 432 k-points, light settings) to 12 s (8 atoms, 256 k-points, spin-polarised, light settings) on 4 vCPUs (AMD EPYC), summing to 80 s.", "r²SCAN relaxation, 2 runs (4 atoms): 8 s (8×8×8 k-mesh, 5 steps) and 11 s (14×14×14 k-mesh, 3 steps) on 4 vCPUs (AMD EPYC).", "r²SCAN single point with band energies (4 atoms, 8×8×8 k-mesh, bands at 108 k-points): 10 s on 4 vCPUs (AMD EPYC).", "Together these used 7.8 vCPU-minutes."]}}